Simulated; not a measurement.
{"formula": "Sr4Ru2O9", "space_group": "P321", "property": "magnetic ground state among collinear orders", "method": {"name": "r²SCAN", "program": "dft", "known_error": "On insulators without a U in our tests, it told rightly whether a magnet has a net moment or is an antiferromagnet in 124 of 135, missed measured ordered moments by 0.4 μB on average, and gave an order to 9 of 22 that really have none. Its competing phases and elements may have used any of our builds. Put on one zero, their energies agreed within 0.13 meV per atom in nine of ten, but about one magnetic run in fifty ended in another state."}, "notes": ["The moments are spins alone, and a site's is that within a sphere whose radius is about 0.4 of its atom's shortest bond. That holds only a third to three quarters of a 4d or 5d ion's spin.", "A label such as Ru1 counts that element's sites, in the structure's order."], "caution": "Some of these results are doubtful; see the notes after them.", "values": {"magnetic_order": "antiferromagnetic", "kind_of_order_is_decided_in_this_method": true, "net_moment_μB_per_formula_unit": 0.0, "site_moments_μB": {"Ru1": [1.42, -1.42], "Ru2": [1.37, -1.37], "Ru3": [1.41, -1.41], "O2": [0.21, -0.21], "O4": [0.22, -0.22], "O5": [0.21, -0.21]}, "list_of_orders_from_another_structure_or_filling": [{"order": "the ground state's order (spins opposed in all of the Ru2–Ru3 pairs at 2.51 Å, all of the Ru1–Ru1 pairs at 2.78 Å and all of the Ru1–Ru2 pairs at 5.63 Å)", "energy_meV_per_magnetic_atom": -97}, {"order": "spins opposed in all of the Ru2–Ru3 pairs at 2.51 Å, all of the Ru1–Ru1 pairs at 2.78 Å and none of the Ru1–Ru2 pairs at 5.63 Å", "energy_meV_per_magnetic_atom": -92}, {"order": "spins opposed in all of the Ru2–Ru3 pairs at 2.51 Å, all of the Ru1–Ru1 pairs at 2.78 Å and 2/3 of the Ru1–Ru2 pairs at 5.63 Å", "energy_meV_per_magnetic_atom": -92}, {"order": "parallel spins (0.9 to 1.4 μB on Ru)", "energy_meV_per_magnetic_atom": 0}]}, "structure": {"cell": {"a": 9.653, "c": 8.107}, "sites": [["Sr", "3e", 0.3239, 0, 0], ["Sr", "3f", 0.3491, 0, 0.5], ["Sr", "6g", 0.018, 0.6819, 0.2466], ["Ru", "2c", 0, 0, 0.1717], ["Ru", "2d", "1/3", "2/3", 0.0728], ["Ru", "2d", "1/3", "2/3", 0.4146], ["O", "3e", 0.8456, 0, 0], ["O", "6g", 0.0096, 0.177, 0.7189], ["O", "6g", 0.1623, 0.5155, 0.2456], ["O", "6g", 0.1754, 0.684, 0.961], ["O", "6g", 0.1739, 0.6871, 0.5273]], "relaxed_in": "r²SCAN", "starting_structure": "a calculated one from the Materials Project"}, "ground_state": {"method": "r²SCAN", "program": "dft", "energy_above_hull_meV_per_atom": 0}, "notes_on_the_results": {"notes": ["By their coarse meshes of k-points, the list's energies can be several meV off.", "Spins are opposed in all of the Ru2–Ru3 pairs at 2.77 Å and in all of the Ru1–Ru1 pairs at 2.78 Å.", "This is the lowest state found from 46 collinear starts. The list's distances and energies, per Ru, are from rougher runs with fewer k-points, on the structure to which parallel spins first relaxed. With the two compared states relaxed and with the full k-points, this state lies 32 meV per Ru below parallel spins. The list leaves out further states, from −91 up.", "Parallel spins gain 137 meV per Ru when they are relaxed from the opposed order's symmetrised structure, with the net moment held at 18 μB in the primitive cell, instead of the 14.0 that they had reached freely. That shifts atoms by up to 0.15 Å, and the gain includes any tilts or other moves that come with it. The comparison of the orders is with that state.", "The list is from before parallel spins gained 137 meV per Ru, so its differences hold much of that gain, and aren't couplings of the spins.", "Without a U, the gap in r²SCAN of a compound with moments on an open d shell can be several times too narrow.", "The ground state leaves out spin–orbit coupling, which is strong on Ru, and can change or remove the moments, and with them the order and any gap."]}}